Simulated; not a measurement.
{"formula": "MgHg4S5", "space_group": "I-4m2", "property": "surface energy and band edges", "of": {"face": "(1 0 0)", "termination": "MgHg4S5, with MgHg4S5 at 2.07 Å beneath it as cut"}, "method": {"name": "r²SCAN+rVV10 on a slab, with HSE06 for the band edges that are marked so", "program": "dft", "known_error": "In our tests on ten faces, ionisation energies were on average 0.4 eV off in HSE06 and 0.8 in r²SCAN, and up to 1.1 and 1.7 too low (MgO), and seven faces' affinities 0.3 and 0.4 eV off on average, and up to 0.9 and 1.2; the surface energy is untested."}, "notes": ["The cut breaks 6.6 Hg–S (2.55 to 2.56 Å) and 1.7 Mg–S (2.45 Å) bonds per nm², for the two new faces together.", "The slab is bare and stoichiometric. A learned potential (PET-OMat) chose its cut and starting positions, from which r²SCAN+rVV10 relaxed it, with its middle held. A reconstruction may have been missed.", "The values leave out spin–orbit coupling."], "caution": "The crystal's structure or ground state is in some doubt; see the notes after the results.", "values": {"surface_energy_J_per_m2": 0.44, "ionisation_energy_eV": 5.94, "electron_affinity_eV": 5.57, "ionisation_energy_hse06_eV": 6.27, "electron_affinity_hse06_eV": 5.31, "gap_at_face_eV": 0.37, "tensile_surface_stress_averaged_over_directions_N_per_m": 0.2, "outer_atoms_move_out_from_slab_middle_A": {"Mg": -0.41, "S": {"least": 0.04, "greatest": 0.23}, "Hg": -0.55}}, "structure": {"cell": {"a": 4.144, "c": 29.047}, "sites": [["Mg", "2a", 0, 0, 0], ["Hg", "4e", 0, 0, 0.1988], ["Hg", "4e", 0, 0, 0.4037], ["S", "2c", 0, 0.5, 0.25], ["S", "4f", 0, 0.5, 0.0448], ["S", "4f", 0, 0.5, 0.6476]], "relaxed_in": "r²SCAN+rVV10", "starting_structure": "a calculated one, made by putting other elements into a structure from the Materials Project or the Crystallography Open Database and relaxing it with the learned potential PET-OMat", "slab": {"atoms": 80, "thickness_A": 16.6, "surface_cell": {"a": 4.14, "b": 29.05, "gamma": 90.0}}}, "ground_state": {"method": "r²SCAN+rVV10", "program": "dft", "energy_above_hull_meV_per_atom": 50, "magnetic_order": "none"}, "notes_on_the_results": {"notes": ["The remaining notes are on the crystal's structure and ground state.", "In r²SCAN+rVV10, a gap as narrow as this crystal's is often half the real one, or less."]}, "run_times": {"this_property": ["The learned potential PET-OMat, first guess at the structure, which DFT may not use (10 atoms): 11 s on 4 vCPUs (Intel Xeon).", "The learned potential PET-OMat, screening and relaxations of candidate slabs, 3 runs (at most 128 atoms): from 35 s (1 face) to 3.6 min (14 faces) on 16 vCPUs (Intel Xeon), summing to 4.8 min.", "r²SCAN+rVV10 single point, 13 runs: from 11 s (20 atoms, 9 k-points, cell with vacuum) to 14 min (20 atoms, 500 k-points) on 4 vCPUs, summing to 28 min.", "r²SCAN+rVV10 single point, 6 runs (cell with vacuum): from 27 s (50 atoms, 4 k-points) to 1.9 min (80 atoms, 10 k-points) on 16 vCPUs (AMD EPYC), summing to 5.4 min.", "r²SCAN+rVV10 relaxation in a fixed cell, 2 runs (cell with vacuum): 38 s (20 atoms, 16 k-points, 6 steps) and 3.0 min (50 atoms, 6 k-points, 5 steps) on 4 vCPUs.", "r²SCAN+rVV10 relaxation in a fixed cell, 5 runs (cell with vacuum): from 27 s (40 atoms, 16 k-points, 4 steps) to 3.6 min (80 atoms, 8 k-points, 8 steps) on 16 vCPUs, summing to 9.1 min.", "r²SCAN+rVV10 relaxation in a fixed cell (20 atoms, 16 k-points, cell with vacuum, 4 steps): 5 s on one H100 GPU.", "r²SCAN+rVV10 single point with band energies, 4 runs (cell with vacuum): from 53 s (40 atoms, 25 k-points, bands at 24 k-points) to 4.7 min (80 atoms, 10 k-points, bands at 13 k-points) on 16 vCPUs (AMD EPYC), summing to 10 min.", "r²SCAN+rVV10 single point with band energies (10 atoms, 81 k-points, bands at 1 k-point): 23 s on 4 vCPUs (AMD EPYC 7R43).", "HSE06 single point (10 atoms, 81 k-points): 17 s on 16 vCPUs (AMD EPYC).", "HSE06 single point, 3 runs (cell with vacuum): from 3.7 min (20 atoms, 9 k-points) to 58 min (50 atoms, 4 k-points) on 16 vCPUs (AMD EPYC), summing to 68 min.", "HSE06 single point (50 atoms, 3 k-points, cell with vacuum): 16 min on 32 vCPUs (AMD EPYC).", "Together these used 37 vCPU-hours and 5 s of an H100.", "These runs were for 4 cuts of its faces together."]}}